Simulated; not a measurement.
{"formula": "Hf2TiNiPd3As4", "space_group": "Pm", "property": "relaxed structure and formation energy", "method": {"name": "r²SCAN", "program": "dft", "known_error": "On compounds other than oxides and halides in our tests, it missed measured formation enthalpies by 0.06 eV per atom and volumes by 1.6% on average. Its competing phases and elements may have used any of our builds. Put on one zero, their energies agreed within 0.13 meV per atom in nine of ten, but about one magnetic run in fifty ended in another state."}, "notes": ["A learned potential took the relaxation's first steps, and DFT finished it. No distortion of lower symmetry was looked for, except any that an order of spins or orbitals brings, so the crystal may be unstable against one.", "The values with spin–orbit coupling rest on a further run, with no atom moved. All the others leave it out.", "The hull is built from a list of measured and predicted phases of these elements, in the same method. Most of those were relaxed by a learned potential and then loosely by DFT, which in a few left the potential's cell as it was.", "In our tests the cohesive energies of 22 transition metals missed by 0.4 eV per atom on average, and a compound carries its elements' errors in proportion.", "The states at the Fermi level are averaged over about 0.1 eV.", "A label such as Hf1 counts that element's sites, in the structure's order.", "The formation energy is relative to hcp Hf, ω-Ti (lower in r²SCAN than its usual form), ferromagnetic fcc Ni, fcc Pd (ferromagnetic in r²SCAN, unlike the real metal; the moments lower that metal by about 10 meV per Pd atom) and black As (not its usual form).", "Our list of phases has no other structure of this formula, so none was compared."], "values": {"formation_energy_eV_per_atom": -0.796, "energy_above_hull_meV_per_atom": 23, "cohesive_energy_eV_per_atom": 4.96, "band_gap_eV": 0.0, "states_at_fermi_level_per_eV_per_atom": 0.14, "unenhanced_sommerfeld_coefficient_mJ_per_K2_per_mol_of_atoms": 0.32, "density_g_per_cm3": 9.57, "volume_Å3_per_atom": 17.07, "magnetic_order": "none", "formation_energy_with_spin_orbit_eV_per_atom": -0.793, "band_gap_with_spin_orbit_eV": 0.0, "states_at_fermi_level_with_spin_orbit_per_eV_per_atom": 0.14, "dimensions_of_bonding": 3, "is_polar": true, "nearest_neighbours_Å": {"Ni–As": 2.37, "Pd–As": 2.47, "Hf–As": 2.58, "Ti–As": 2.64}, "neighbours": {"Hf1": "5 As (1 at 2.58, 2 at 2.71 and 2 at 2.77 Å), 4 Pd (3 at 2.97 and 1 at 3.21 Å), 2 Ni at 3.05 Å and 2 Ti at 3.33 and 3.42 Å", "Hf2": "5 As (2 at 2.71, 1 at 2.79 and 2 at 2.86 Å), 1 Ni at 2.84 Å, 5 Pd (2 at 2.91, 2 at 2.92 and 1 at 3.15 Å) and 2 Ti at 3.47 Å [1 more As at 3.76 Å]", "Ti": "5 As (2 at 2.64, 1 at 2.70 and 2 at 2.74 Å), 4 Pd (1 at 2.85, 2 at 2.96 and 1 at 3.16 Å), 2 Ni at 2.95 Å and 4 Hf (1 at 3.33, 1 at 3.42 and 2 at 3.47 Å)", "Ni": "4 As (1 at 2.37, 2 at 2.46 and 1 at 2.52 Å), 2 Pd at 2.70 Å, 3 Hf (1 at 2.84 and 2 at 3.05 Å) and 2 Ti at 2.95 Å [NiAs₄ tetrahedron, angles 94 to 117°]", "Pd1": "4 As (1 at 2.48, 2 at 2.59 and 1 at 2.67 Å), 2 Pd at 2.88 Å, 3 Hf (2 at 2.92 and 1 at 2.97 Å) and 1 Ti at 3.16 Å [PdAs₄ tetrahedron, angles 92 to 122°]", "Pd2": "4 As (2 at 2.49, 1 at 2.51 and 1 at 2.59 Å), 2 Ni at 2.70 Å, 1 Ti at 2.85 Å and 3 Hf (2 at 2.91 and 1 at 3.21 Å) [PdAs₄ tetrahedron, angles 99 to 115°]", "Pd3": "4 As (2 at 2.47, 1 at 2.50 and 1 at 2.75 Å), 2 Pd at 2.88 Å, 2 Ti at 2.96 Å and 3 Hf (2 at 2.97 and 1 at 3.15 Å) [PdAs₄ tetrahedron, uneven bonds, angles 92 to 117°]", "As1": "2 Ni at 2.46 Å, 2 Pd at 2.48 and 2.59 Å and 3 Hf (1 at 2.58 and 2 at 2.86 Å)", "As2": "4 Pd (2 at 2.47, 1 at 2.51 and 1 at 2.67 Å), 1 Ti at 2.70 Å and 2 Hf at 2.71 Å", "As3": "1 Ni at 2.37 Å, 3 Pd (2 at 2.59 and 1 at 2.75 Å), 2 Ti at 2.64 Å and 3 Hf (2 at 2.77 and 1 at 2.79 Å)", "As4": "3 Pd (2 at 2.49 and 1 at 2.50 Å), 1 Ni at 2.52 Å, 2 Hf at 2.71 Å and 2 Ti at 2.74 Å"}, "shortest_distances_of_other_pairs_Å": {"Hf–Hf": 3.85, "Ti–Ti": 3.85, "Ni–Ni": 3.85}, "lowest_mixture_of_other_formulas": [{"formula": "Hf3Pd4As4", "space_group": "Pm", "share_of_atoms": 0.641, "formation_energy_eV_per_atom": -0.847, "structure_is_from": "OQMD"}, {"formula": "Ti3Ni4As4", "space_group": "Pm", "share_of_atoms": 0.25, "formation_energy_eV_per_atom": -0.76, "structure_is_from": "OQMD"}, {"formula": "HfPd5As", "space_group": "P4/mmm", "share_of_atoms": 0.048, "formation_energy_eV_per_atom": -0.684, "structure_is_from": "Alexandria"}, {"formula": "TiAs", "space_group": "P6_3/mmc", "share_of_atoms": 0.045, "formation_energy_eV_per_atom": -1.06, "structure_is_from": "the Materials Project"}, {"formula": "PdAs2", "space_group": "Pa-3", "share_of_atoms": 0.015, "formation_energy_eV_per_atom": -0.345, "structure_is_from": "the Materials Project"}], "energy_above_that_mixture_meV_per_atom": 23}, "structure": {"cell": {"a": 6.47, "b": 3.849, "c": 7.542, "beta": 90.18}, "sites": [["Hf", "1a", 0, 0, 0], ["Hf", "1b", 0.4277, 0.5, 0.5038], ["Ti", "1a", 0.508, 0, 0.1267], ["Ni", "1b", 0.3329, 0.5, 0.871], ["Pd", "1a", 0.1193, 0, 0.3803], ["Pd", "1a", 0.5924, 0, 0.7562], ["Pd", "1b", 0.8206, 0.5, 0.2579], ["As", "1a", 0.1972, 0, 0.703], ["As", "1a", 0.712, 0, 0.4397], ["As", "1b", 0.2338, 0.5, 0.173], ["As", "1b", 0.7141, 0.5, 0.9386]], "relaxed_in": "r²SCAN", "before_relaxation": {"source": "a calculated one from the Open Quantum Materials Database", "space_group": "Pm", "cell": {"a": 6.472, "b": 3.887, "c": 7.613, "beta": 90.04}, "sites": [["Hf", "1a", 0, 0, 0], ["Hf", "1b", 0.4273, 0.5, 0.5017], ["Ti", "1a", 0.5078, 0, 0.1261], ["Ni", "1b", 0.3303, 0.5, 0.8687], ["Pd", "1a", 0.1193, 0, 0.3784], ["Pd", "1a", 0.5935, 0, 0.7542], ["Pd", "1b", 0.8181, 0.5, 0.256], ["As", "1a", 0.1949, 0, 0.7009], ["As", "1a", 0.7135, 0, 0.4386], ["As", "1b", 0.2338, 0.5, 0.1718], ["As", "1b", 0.7139, 0.5, 0.9364]]}}, "notes_on_the_results": {"notes": ["Through its 5 As, Hf1 shares edges with 2 Hf, 2 Ti, 2 Ni and 4 Pd, and corners with 4 Hf (Hf–As–Hf 132 to 136°), 4 Ti, 2 Ni and 6 Pd. Through its 5 As, Hf2 shares edges with 2 Hf, 2 Ti, 1 Ni and 5 Pd, and corners with 4 Hf (Hf–As–Hf 132 to 136°), 3 Ni and 5 Pd. Through its 5 As, Ti shares edges with 4 Hf, 2 Ti, 2 Ni and 4 Pd, and corners with 4 Hf and 8 Pd. Through its 4 As, Ni shares edges with 3 Hf, 2 Ti and 2 Pd, and corners with 5 Hf, 2 Ni (Ni–As–Ni 103°) and 6 Pd. Through its 4 As, Pd1 shares edges with 3 Hf, 1 Ti and 2 Pd, and corners with 5 Hf, 3 Ti, 4 Ni and 4 Pd (Pd–As–Pd 96 to 118°). Through its 4 As, Pd2 shares edges with 3 Hf, 1 Ti and 2 Ni, and corners with 3 Hf, 3 Ti and 8 Pd (Pd–As–Pd 101 to 128°). Through its 4 As, Pd3 shares edges with 3 Hf, 2 Ti and 2 Pd, and corners with 3 Hf, 2 Ti, 2 Ni and 6 Pd (Pd–As–Pd 103 to 128°).", "No lower state came from starting with parallel or opposed spins.", "It has no gap, as the valence and conduction bands overlap, by at least 0.34 eV.", "With spin–orbit coupling it has no gap, as the valence and conduction bands overlap by at least 0.33 eV. Without it there is none, as they overlap by at least 0.34 eV. The two overlaps come from different k-points, so a change in them needn't all be the coupling's."]}, "run_times": {"relaxation_and_ground_state": ["The learned potential PET-OMat, first guess at the structure, which DFT may not use (11 atoms): 12 s on 4 vCPUs (AMD EPYC).", "r²SCAN single point, 4 runs (11 atoms): from 21 s (168 k-points, light settings) to 40 s (54 k-points, spin-polarised) on 4 vCPUs (AMD EPYC), summing to 2.0 min.", "r²SCAN single point, 8 runs: from 14 s (11 atoms, 168 k-points, spin-polarised, light settings) to 45 s (22 atoms, 96 k-points, spin-polarised, light settings) on 16 vCPUs (AMD EPYC), summing to 4.0 min.", "r²SCAN relaxation (11 atoms, 210 k-points, 7 steps): 28 s on 16 vCPUs (AMD EPYC).", "r²SCAN single point with band energies, 3 runs (11 atoms, 240 k-points): from 17 s (bands at 31 k-points) to 74 s (bands at 1,109 k-points) on 16 vCPUs (AMD EPYC), summing to 2.1 min.", "r²SCAN single point with band energies (11 atoms, 240 k-points, bands at 10 k-points): 40 s on 4 vCPUs (AMD EPYC).", "r²SCAN single point with density of states (11 atoms, 96 k-points, 768-point k-mesh for the density of states): 19 s on 16 vCPUs (AMD EPYC).", "r²SCAN+SOC single point with density of states (11 atoms, 96 k-points, 768-point k-mesh for the density of states): 70 s on 16 vCPUs (AMD EPYC).", "r²SCAN+SOC single point with band energies (11 atoms, 96 k-points, bands at 16 k-points): 31 s on 16 vCPUs (AMD EPYC).", "Together these used 2.5 vCPU-hours."]}}